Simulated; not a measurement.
{"formula": "FeAl2B2", "space_group": "P4/mbm", "property": "altermagnetism and spin splitting", "method": {"name": "r²SCAN", "program": "dft", "known_error": "Its classing of a given order agreed with a second analysis for all 137 antiferromagnets in our tests, and r²SCAN overstated the largest splitting by 40% in the one metal that we set against photoemission (Yang et al., arXiv:2405.12575)."}, "notes": ["A mean splitting is over a k-mesh with points where symmetry allows no splitting, which in our tests made it typically 5% too low, and can hide most of a small one.", "The search can miss an order that alternates from cell to cell, which would be no altermagnet. In our tests on 166 altermagnets that such a search had put below all other sorts of order, a missed one cut that lead by over 25% in a quarter of them, and lay below the altermagnet in two.", "The remaining notes are on the crystal's structure and ground state.", "r²SCAN puts the magnetic metals Cr, Fe and Co too low in energy beside many of their compounds, so one that has been made can seem unstable, most of all where that element is among its competing phases.", "r²SCAN can give a metal moments that are too large, or that the real one lacks, and can choose the wrong order."], "caution": "The crystal's structure or ground state is in some doubt; see the notes after the results.", "values": {"is_altermagnet": true, "largest_spin_moment_within_a_sphere_μB": 0.73, "wave_type": "g", "mean_splitting_in_the_top_1_eV_of_filled_states_eV": 0.04, "mean_splitting_in_the_bottom_1_eV_of_empty_states_eV": 0.016, "largest_splitting_in_those_filled_states_eV": 0.285, "largest_spin_polarisation_of_a_current_percent": 0, "is_clearly_below_other_sorts_of_order": false, "best_other_order_less_best_altermagnet_meV_per_magnetic_atom": 2.4}, "structure": {"cell": {"a": 5.497, "c": 3.153}, "sites": [["Fe", "2a", 0, 0, 0], ["Al", "4h", 0.1855, 0.6855, 0.5], ["B", "4g", 0.3906, 0.8906, 0]], "relaxed_in": "r²SCAN", "starting_structure": "a calculated one from the Alexandria database"}, "ground_state": {"method": "r²SCAN", "program": "dft", "energy_above_hull_meV_per_atom": 66, "magnetic_order": "antiferromagnetic", "kind_of_order_is_decided_in_this_method": false}, "notes_on_the_results": {"notes": ["In the calculated order, spins are parallel out to 3.15 Å, and opposed in all of the Fe–Fe pairs at 3.89 Å and in all at 5.00 Å. The real crystal's pattern can be another.", "It is an altermagnet, of g-wave type. No translation or inversion takes one spin's atoms to the other's, but a twofold rotation does. So the two spins' bands are split, with a sign that changes across four surfaces through Γ. Of the orders that were searched, the best that isn't an altermagnet lies within 4 meV per Fe of it, which is too close to rank. That compares the best order of each sort on the structure and k-points of the search's rougher runs, and so leaves out what each gains by relaxing.", "The splittings leave out spin–orbit coupling, and are between each band and the same band of the other spin at its k-point. The largest splitting found in the top 1 eV of the filled states is 0.28 eV, between −1.06 and −0.78 eV from the Fermi level, at a point near k = (0.39, 0.17, 0.42). Bands are paired in order of energy, which understates a splitting where they cross. By its symmetry, a current is unpolarised in every direction. Here k is in the reciprocal axes of the conventional cell.", "The remaining notes are on the crystal's structure and ground state.", "The magnetic order is undecided, since the lowest states are too close to rank with confidence."]}}